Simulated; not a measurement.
{"formula": "VPd5Pt4", "space_group": "C2/m", "property": "magnetic ground state among collinear orders", "method": {"name": "r²SCAN", "program": "dft", "known_error": "On metals of V to Ni other than oxides and halides in our tests, it told rightly whether a magnet has a net moment or is an antiferromagnet in 82 of 96, made strong magnets' net moments 14% too large on average, and gave moments to 13 of 22 that have no magnetic order. Its competing phases and elements may have used any of our builds. Put on one zero, their energies agreed within 0.13 meV per atom in nine of ten, but about one magnetic run in fifty ended in another state."}, "notes": ["The moments are spins alone, and a site's is that within a sphere whose radius is about 0.4 of its atom's shortest bond.", "The values with spin–orbit coupling rest on a further run, with no atom moved and the spins started along c. All the others leave it out.", "Plain r²SCAN's moments in the antiferromagnetic metals that we tested were about right where the measured ones are large, but 1 to 2 μB too high where those are about 2 μB or less. Plain r²SCAN also gives moments, small or large, to many metals that have no magnetic order."], "caution": "Some of these results are doubtful; see the notes after them.", "values": {"magnetic_order": "antiferromagnetic", "kind_of_order_is_decided_in_this_method": true, "net_moment_μB_per_formula_unit": 0.0, "site_moments_μB": {"V": [1.17, -1.17]}, "with_spin_orbit": {"sizes_of_spin_moments_μB": {"V": 1.18}}, "without_it_on_the_same_k_points": {"sizes_of_spin_moments_μB": {"V": 1.18}}, "list_of_orders": [{"order": "the ground state's order (spins opposed in all of the V–V pairs at 2.77 Å, half at 7.30 Å and none at 7.76 Å)", "energy_meV_per_magnetic_atom": -81}, {"order": "spins opposed in all of the V–V pairs at 2.77 Å, half at 7.30 Å and all at 7.76 Å", "energy_meV_per_magnetic_atom": -79}, {"order": "spins opposed in all of the V–V pairs at 2.77 Å, half at 7.30 Å and half at 7.76 Å", "energy_meV_per_magnetic_atom": -75}, {"order": "spins opposed in half of the V–V pairs at 2.77 Å, 3/4 at 7.30 Å and none at 7.76 Å", "energy_meV_per_magnetic_atom": -13.0}, {"order": "parallel spins", "energy_meV_per_magnetic_atom": 0}]}, "structure": {"cell": {"a": 14.314, "b": 2.757, "c": 7.816, "beta": 105.32}, "sites": [["V", "2a", 0, 0, 0], ["Pd", "2c", 0, 0, 0.5], ["Pd", "4i", 0.1988, 0, 0.6008], ["Pd", "4i", 0.4042, 0, 0.1931], ["Pt", "4i", 0.1986, 0, 0.097], ["Pt", "4i", 0.4016, 0, 0.711]], "relaxed_in": "r²SCAN", "starting_structure": "a calculated one from the Alexandria database"}, "ground_state": {"method": "r²SCAN", "program": "dft", "energy_above_hull_meV_per_atom": 17}, "notes_on_the_results": {"notes": ["By their coarse meshes of k-points, the list's energies can be several meV off.", "Spins are opposed in all of the V–V pairs at 2.76 Å. The spins form alternating (110) layers, 2.7 Å apart.", "This is the lowest state found from ten collinear starts. The list's distances and energies, per V, are from rougher runs with fewer k-points, on the structure relaxed from parallel spins. With the two compared states relaxed and with the full k-points, this state lies 86 meV per V below parallel spins. The list leaves out further states, from −11.5 up."]}}